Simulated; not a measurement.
{"material": "amorphous Si₀.₇Ca₀.₃O₁.₇ on 4H-SiC", "family": "amorphous insulators on GaN and silicon carbide", "design": {"channel": "4H-SiC", "host": "Si", "guest": "Ca", "share": 0.3, "nitrogen": 0}, "what": "band alignment of amorphous Si₀.₇Ca₀.₃O₁.₇ on 4H-SiC(0001)", "method": "The line-up is the mean of 10 stacks in r²SCAN, and the insulator's edges are the median of 6 vibrating cells in dielectric-dependent PBE0. All were quenched with the learned potential PET-MAD. The channel's edges are HSE06's, with spin–orbit coupling. The code is our DFT code, but for the channel's lattice and spin–orbit shift and the permittivity, which are VASP's. The interfaces are abrupt, with no interlayer. A stack has a gap if r²SCAN gives it over 0.3 eV at its one k-point. The others are averaged in, and the barriers are unsound if they are the majority. The optical permittivity is from r²SCAN in VASP.", "check_against_measurements": {"summary": "Barriers for holes were compared with 18 photoemission values from three groups, mostly of simple oxides on GaN. A change of insulator within one group's values was 0.63 eV off, against 1.03 eV for predicting no change, but among the metal oxides alone it was hardly better than predicting no change. Barriers for electrons failed the same check (1.6 eV off, no better than no change), and oxynitrides, the interface's own dipole and the other properties are unchecked.", "properties": {"barrier for holes": {"bar": "missed, with an error in a change of 0.63 eV, where 0.5 was allowed and predicting no change gives 1.03", "least_change_taken_as_resolved": "0.65 eV"}}, "failed": {"barrier for electrons": "an error in a change of 1.63 eV, against a bar of 0.50 and 1.60 for predicting no change"}}, "known_limit": "Against 12 measured cases on GaN and SiC, ten of this method's conduction edges were within about 0.8 eV, as often high as low. MgO's was about 3 eV too low, and that of an oxide of Al and Ti 1.5 eV too high. So a change in the barrier for electrons between insulators was no better than predicting none.", "caveats": ["By our own rule, a cell is partly crystallised if its cations' strongest Bragg peak is over half a perfect crystal's. Glassy ones have 0.15 to 0.4 of it, and some lie between.", "The hybrid's gaps of these glasses can miss those of real films by about 2 eV either way. Silica's is 9.9 eV against a measured 8.9 (Afanas'ev and Stesmans, 2000), and MgO's barriers on GaN are 2.3 eV for holes and 0.1 for electrons, against a measured 1.2 and 2.8 (Supardan and colleagues, 2019)."], "against_photoemission": "This very pair wasn't compared. In the check's SiO₂ on 4H-SiC, the insulator's conduction edge over the channel's valence edge is 0.13 eV above one group's measured value, and the barrier for holes is 0.88 eV above one group's measured value. This design may miss by another amount.", "percent_of_stacks_with_a_gap": 100.0, "channel_gap_ev": 3.137, "values": {"electron_barrier_ev": 2.577, "hole_barrier_ev": 2.509, "insulator_gap_ev": 8.223, "density_g_cm3": 2.4, "optical_permittivity": 2.329}, "standard_errors_of_sampling": {"electron_barrier_ev": 0.209, "hole_barrier_ev": 0.182, "insulator_gap_ev": 0.123, "density_g_cm3": 0.019, "optical_permittivity": 0.013}, "partly_crystallised_but_counted_with_the_rest": {"stacks": "0 of 10", "cells_of_the_glass": "0 of 6"}, "definitions": "The barrier for holes is the channel's valence edge less the insulator's, and that for electrons is the insulator's conduction edge less the channel's. By our own rule, the glass's valence edge passes over one filled level for every 20 anions, which in oxides usually puts it 0.2 to 0.7 eV under the highest, and with nitrogen can put it further. Its conduction edge passes over up to as many empty levels that are spread over fewer than ten atoms.", "run_times": ["r²SCAN and HSE06 on the channel's crystal in our DFT code (8 atoms): 8 s on 16 vCPUs (Intel Xeon).", "melt, quench and vibrations of the glass with PET-MAD, 6 runs (116 atoms): 2,373 to 3,043 s each on 4 vCPUs (AMD EPYC).", "r²SCAN relaxation of the glass in our DFT code, 6 runs (116 atoms): 282 to 1,093 s each on 16 vCPUs (AMD EPYC, Intel Xeon).", "levels of the glass in our DFT code, once with HSE06 and twice with dielectric-dependent PBE0, 6 runs (116 atoms): 269 to 482 s each on 16 vCPUs (AMD EPYC, Intel Xeon).", "melt and quench of the insulator on the channel with PET-MAD, 10 runs (288 atoms): 1,210 to 2,579 s each on 16 vCPUs (AMD EPYC).", "r²SCAN relaxation of the stack in our DFT code, 10 runs (384 atoms): 180 to 363 s each on 16 vCPUs (AMD EPYC, Intel Xeon)."]}